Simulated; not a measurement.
{"formula": "Sn2Ta2O7", "space_group": "Fd-3m", "property": "Mössbauer parameters", "of": {"nucleus": "119Sn"}, "method": {"name": "r²SCAN", "program": "dft", "known_error": "In our tests its isomer shifts missed 27 measured ones by 0.12 mm/s on average, and its splittings were typically a quarter off, and too large for tin(II)."}, "notes": ["The parameters are for atoms at rest. Velocities are for the γ ray of 23.87 keV. The splitting has the sign of eQVzz, for the excited level's tabulated quadrupole moment Q of −132 mb (Stone, IAEA, INDC(NDS)-0833, 2021).", "The isomer shift is against CaSnO₃ or SnO₂, from the density at the nucleus by a straight line that is fitted to the measured shifts of 27 sites. How well it ranks similar crystals hasn't been tested.", "Spin–orbit coupling is left out, which can move the gradients at and beside Sn and Ta. In our tests it moved some heavy elements' by next to nothing, and Bi's in Bi₂Se₃ by over half.", "The remaining notes are on the crystal's structure and ground state.", "The gap in r²SCAN is typically 20 to 30% too narrow, by our tests."], "values": {"sites": {"Sn": {"isomer_shift_mm_per_s": 4.33, "quadrupole_splitting_mm_per_s": 2.06, "Vzz_1e21_V_per_m2": -24.9, "asymmetry": 0, "Vzz_axis": "along ⟨111⟩ (towards a neighbouring O)"}}}, "structure": {"origin_choice": 2, "cell": {"a": 10.629}, "sites": [["Sn", "16c", 0, 0, 0], ["Ta", "16d", 0.5, 0.5, 0.5], ["O", "8a", 0.125, 0.125, 0.125], ["O", "48f", 0.4377, 0.125, 0.125]], "relaxed_in": "r²SCAN", "starting_structure": "a calculated one from the Materials Project"}, "ground_state": {"method": "r²SCAN", "program": "dft", "energy_above_hull_meV_per_atom": 137, "magnetic_order": "none"}, "notes_on_the_results": {"notes": ["By Löwdin's projections, Sn's valence shell holds 1.89 s and 1.13 p electrons, of which the p orbital along the axis of Vzz holds 0.49 electrons, and the two across it 0.32 each on average. These counts move charge from anions to cations, so they compare only between sites with like neighbours, and to about 0.03 electron. In our tests an imbalance of under 0.2 electron followed the gradient poorly. In a few test crystals an s electron was worth about +3.6 mm/s of shift, and a p electron −0.4."]}, "run_times": {"this_property": ["r²SCAN single point with electric field gradients (22 atoms, 5×5×5 k-mesh): 8 s on 4 vCPUs (AMD EPYC).", "r²SCAN single point (22 atoms, 5×5×5 k-mesh): 9 s on 4 vCPUs (AMD EPYC).", "Together these used 68 vCPU-seconds."]}}